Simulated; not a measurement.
{"formula": "CsCeMo2O8", "space_group": "P-3m1", "property": "relaxed structure and formation energy", "method": {"name": "r²SCAN+U (U = 1 eV on Ce and 2.7 eV on Mo)", "program": "dft", "known_error": "On oxides and halides of Ce and uranium in our tests, it missed measured formation enthalpies by 0.04 eV per atom on average."}, "notes": ["The hull is built from a list of measured and predicted phases of these elements, in the same method. Most of those were relaxed by a learned potential and then loosely by DFT, which in a few left the potential's cell as it was.", "The energies of the metals with a U, and of O₂, F₂ and Cl₂, each have a shift that is fitted to measured formation enthalpies.", "A label such as O1 counts that element's sites, in the structure's order.", "The formation energy is relative to bcc Cs, Ce's fitted energy, Mo's fitted energy and O₂'s fitted energy.", "The electrons with a U may settle in several states, and this is the lowest that a search found in this cell. The moment on Ce is the spin alone, without the orbital moment, which opposes the spin and is usually larger.", "In our tests on UO₂, CeO₂ and CeF₃, the gap in r²SCAN+U was about 1 to 3 eV too narrow (against the measured gaps in Chen and Kaltsoyannis, J. Phys. Chem. C 126, 11426, 2022; Lukens et al., Chemical Science, 2023; and Itoh et al., Journal of Luminescence, 2009).", "r²SCAN+U can choose the wrong magnetic order, or give one to a crystal that really has none."], "caution": "Some of these results are doubtful; see the notes after them.", "values": {"formation_energy_eV_per_atom": -2.504, "energy_above_hull_meV_per_atom": 32, "band_gap_eV": 1.41, "gap_is_direct": true, "least_direct_gap_eV": 1.41, "density_g_per_cm3": 3.64, "volume_Å3_per_atom": 22.57, "magnetic_order": "ferromagnetic", "kind_of_order_is_decided_in_this_method": false, "net_moment_μB_per_formula_unit": 1.0, "dimensions_of_bonding": 3, "is_polar": false, "nearest_neighbours_Å": {"Mo–O": 1.72, "Ce–O": 2.37, "Cs–O": 3.26}, "neighbours": {"Cs": "12 O (6 at 3.26 and 6 at 3.56 Å)", "Ce": "6 O at 2.37 Å [CeO₆ octahedron, angles 85 to 95°]", "Mo": "4 O (1 at 1.72 and 3 at 1.78 Å) [MoO₄ tetrahedron]", "O1": "1 Mo at 1.72 Å and 3 Cs at 3.56 Å", "O2": "1 Mo at 1.78 Å, 1 Ce at 2.37 Å and 1 Cs at 3.26 Å"}, "lowest_mixture_of_other_formulas": [{"formula": "Cs2Mo2O7", "space_group": "P2_1/c", "share_of_atoms": 0.458, "formation_energy_eV_per_atom": -2.136}, {"formula": "Ce2Mo3O12", "space_group": "C2/c", "share_of_atoms": 0.354, "formation_energy_eV_per_atom": -2.624, "structure_is_from": "the Materials Project"}, {"formula": "CeO2", "space_group": "Fm-3m", "share_of_atoms": 0.125, "formation_energy_eV_per_atom": -3.768, "structure_is_from": "the Materials Project"}, {"formula": "MoO2", "space_group": "P4_2/mnm", "share_of_atoms": 0.062, "formation_energy_eV_per_atom": -2.052, "structure_is_from": "the Materials Project"}], "energy_above_that_mixture_meV_per_atom": 4}, "structure": {"cell": {"a": 6.131, "c": 8.32}, "sites": [["Cs", "1a", 0, 0, 0], ["Ce", "1b", 0, 0, 0.5], ["Mo", "2d", "1/3", "2/3", 0.2522], ["O", "2d", "1/3", "2/3", 0.0452], ["O", "6i", 0.1746, 0.8254, 0.3219]], "relaxed_in": "r²SCAN+U (U = 1 eV on Ce and 2.7 eV on Mo)", "before_relaxation": {"source": "a calculated one from the Open Quantum Materials Database", "space_group": "P-3m1", "cell": {"a": 6.091, "c": 8.093}, "sites": [["Cs", "1a", 0, 0, 0], ["Ce", "1b", 0, 0, 0.5], ["Mo", "2d", "1/3", "2/3", 0.2375], ["O", "2d", "1/3", "2/3", 0.0214], ["O", "6i", 0.173, 0.827, 0.3121]]}}, "notes_on_the_results": {"notes": ["DFT reaches this structure both by itself and after a learned potential has taken the relaxation's first steps. No distortion of lower symmetry was looked for, except any that an order of spins or orbitals brings, so the crystal may be unstable against one.", "The lowest orders that were compared lie within 1 meV per magnetic atom of each other, so in this method the crystal would order only below about 10 K, if at all, unless other pairs of spins couple more strongly.", "Through its 6 O, Ce shares corners with 6 Mo. Through its 4 O, Mo shares corners with 3 Ce. That count leaves out Cs.", "The crystal lies 32 meV per atom above another structure of this formula, one built by analogy with a form of CsNdMo₂O₈, in space group P2/c. That structure has a formation energy of −2.535 eV per atom and 17.3 Å³ per atom, and is listed with 24 atoms in its primitive cell. On its own mesh of k-points, that structure's gap is 1.3 eV in r²SCAN+U (a full calculation may find another magnetic order, and a gap that differs by about 1 eV).", "The magnetic order is undecided, since the lowest states are too close to rank with confidence.", "Occupations of the f and d shells' natural orbitals, out of 1 for each spin, with U = 1 eV on Ce and 2.7 eV on Mo: Ce, majority 1.00, 0.03 × 3, 0.01 × 3 and minority 0.02 × 3, 0.01 × 3, 0.00; Mo, 0.41, 0.40 × 2, 0.39 × 2 in both spins.", "The band gap is direct, at Γ. Both edges of the gap belong to the majority spin. The valence bands are as high at K, to within 0.01 eV."]}, "run_times": {"relaxation_and_ground_state": ["The learned potential PET-MAD, first guess at the structure, which DFT may not use (12 atoms): 15 s on 4 vCPUs (AMD EPYC).", "r²SCAN+U single point, 12 runs: from 14 s (12 atoms, 18 k-points, spin-polarised, light settings) to 96 s (24 atoms, 18 k-points, spin-polarised, light settings) on 4 vCPUs (Intel Xeon), summing to 7.6 min.", "r²SCAN+U single point, 2 runs (24 atoms, spin-polarised): 13 s (32 k-points, light settings) and 48 s (72 k-points) on 16 vCPUs.", "r²SCAN+U search for the lowest filling of the orbitals, 3 runs (12 atoms, 18 k-points, spin-polarised, light settings): 14 to 55 s each on 4 vCPUs (Intel Xeon), summing to 95 s.", "r²SCAN+U relaxation (12 atoms, 100 k-points, spin-polarised, 6 steps): 54 s on 16 vCPUs (Intel Xeon).", "r²SCAN+U relaxation (12 atoms, 36 k-points, spin-polarised, 5 steps): 84 s on 4 vCPUs (Intel Xeon).", "r²SCAN+U single point with band energies (12 atoms, 144 k-points, bands at 47 k-points, spin-polarised): 25 s on 16 vCPUs (Intel Xeon).", "r²SCAN+U single point with band energies (12 atoms, 144 k-points, bands at 8 k-points, spin-polarised): 83 s on 4 vCPUs (Intel Xeon).", "Together these used 86 vCPU-minutes."]}}